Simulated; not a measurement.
{"material": "amorphous SiO₂/largely crystalline HfO₂ with an oxide layer of 50% Dy and 50% Y", "family": "dipole layers between amorphous silica and largely crystalline hafnia", "design": {"dopant": "Dy", "codopant": "Y", "share": 50}, "added_cations_1e14_per_cm2": {"Dy": 3.63, "Y": 3.63}, "method": "Learned potentials made this structure. NEP89 quenched the two films, and PET-MAD relaxed them, and then, with every mass set to 25 u, melted the middle of the stack at 5000 K, held it at 3200 K for 4.5 ps, cooled it to 1400 K in 9 ps and then to 100 K, and relaxed it. r²SCAN in our DFT code at 500 eV (PAW, Γ point, dipole correction) then relaxed it for up to 12 steps, towards 0.12 eV/Å. Atoms tagged 0 stayed where the potentials put them, and those tagged 2 moved as one body. The undoped stacks' and crystalline oxides' values were calculated beforehand in our DFT code, with the same PAW files. A threshold shift is the vacuum step of a blank, which is the same stack with a layer of HfO₂, less this stack's. The learned potential is poor for open 4f shells, so it melted Y in place of Dy, and only the DFT relaxation tells the two apart. There Dy is trivalent, with its 4f electrons held in the core, so their levels are left out of the gap.", "check_against_measurements": "This method missed its check: for six elements, differences between mean shifts were 0.32 V off, where 0.25 was allowed and predicting no change gives 0.44. That supports a large change's direction, and not its size. The other quantities are unchecked. Measured with Dy alone, in other stacks: about −0.25 V from a 1 nm cap, of which an unknown share reached the interface (Van Elshocht et al., Journal of Vacuum Science and Technology B 27, 209, 2009). Measured with Y alone, in other stacks: −0.14 V for 0.1 nm of its oxide, and −0.22 V for 0.7 nm (Zheng et al., IEEE Transactions on Electron Devices, 2022).", "limits": "There is no silicon channel, gate metal or fixed charge, and the layer was put at the interface by hand. The potentials have no explicit long-range electrostatics. PET-MAD's energies favour large dipoles more than r²SCAN's do, so it probably exaggerates differences between layers. The slab's free faces can set its gap. The melt's height is fixed by an assumed volume for each oxide, which the added thickness mostly repeats.", "note": "This is one small glass. Its step scatters from glass to glass by 0.6 to 1.2 V, depending on the layer, so only the mean of many is a prediction. A state's shares are as our DFT code divides it among the atoms, and another division would give other shares.", "caution": "Some of these results are doubtful; see the notes after them.", "zero_of_the_shifts": "The blank only adds HfO₂ to HfO₂, which should shift nothing, yet its vacuum step lies 0.26 ± 0.05 V from that of the stack with no layer, for an unknown cause. So the zero of these shifts is unsure by about that much, and those from the blank were mostly more negative than the measured ones.", "threshold_shift_of_all_cells_V": {"mean": -0.301, "standard_error": 0.07, "cells": 128, "mean_from_the_stack_with_no_layer": -0.036}, "r2SCAN": {"vacuum_step_hafnia_less_silica_eV": -1.816, "slab_gap_eV": 4.135, "highest_filled_state_shares": {"O": 0.94, "Si": 0.04, "Hf": 0.0, "Y": 0.02, "Dy": 0.0}, "lowest_empty_state_shares": {"O": 0.4, "Si": 0.0, "Hf": 0.59, "Y": 0.0, "Dy": 0.0}, "threshold_shift_V": -0.57, "largest_force_left_eV_per_angstrom": 0.11, "dopants": {"Dy": {"effective_coordination_number": 5.13, "oxygen_bond_angstrom": 2.264, "share_of_its_oxygens_on_Si": 0.5, "share_of_its_oxygens_on_Hf": 0.5}, "Y": {"effective_coordination_number": 5.2, "oxygen_bond_angstrom": 2.284, "share_of_its_oxygens_on_Si": 0.53, "share_of_its_oxygens_on_Hf": 0.42}}, "Si_O_Si_bridges": 42, "oxygens_on_one_Si": 12, "O_O_bonds": 0}, "structure_from_the_learned_potentials": {"cell_angstrom": [10.5, 10.5, 29.0], "elements": "O Si Si Si O O O Si O O O Si Si O Si O Si Si Si O Si O O Si O O O Si Si O O O O O Si O O Si O O Si O O O O Si O O Si O O O O Si O Si O O O Si Si O O Si O O O O O O O O Hf O O Hf O O O O Hf O O Hf Hf O Hf O O O Hf O Hf O O O O O Hf O Hf O O O Hf O O Hf O O Hf Hf O O Hf O O O O Hf Hf O O O O Hf O Hf O O Hf O O O Hf O O O Hf O Hf O O Hf Y Y O O Dy O Dy O Y O O Dy Dy O O O O Y O O", "tags": "11100011111001000110111001011001110001011000001100101011000001110010000121212211121221122211111221212111221211112122221122111122221211222222112111111111111111111111", "positions_angstrom": [[2.506, 7.359, 13.858], [3.708, 4.952, 10.978], [6.466, 7.271, 9.044], [1.159, 3.825, 5.847], [6.919, 7.622, 5.863], [6.469, 1.469, 6.084], [10.382, 4.352, 9.877], [6.738, 4.639, 10.814], [10.129, 0.894, 12.406], [7.635, 0.997, 11.125], [0.14, 7.288, 12.024], [8.874, 3.632, 6.172], [10.361, 4.846, 8.348], [6.908, 6.892, 18.387], [3.841, 4.795, 5.651], [1.033, 4.197, 7.434], [7.846, 0.888, 6.761], [6.959, 1.465, 9.709], [4.682, 9.79, 9.832], [4.77, 3.497, 5.252], [7.554, 5.731, 13.521], [8.935, 9.254, 11.594], [2.759, 6.257, 10.819], [8.081, 8.376, 6.746], [1.217, 0.791, 8.084], [5.254, 5.014, 11.401], [1.856, 8.238, 7.264], [9.39, 8.121, 12.675], [0.493, 10.466, 9.248], [8.982, 2.022, 6.466], [10.392, 9.069, 8.716], [2.83, 4.267, 12.178], [5.579, 8.388, 9.802], [7.623, 4.713, 12.211], [2.26, 1.358, 6.981], [3.602, 4.779, 7.25], [3.718, 9.927, 8.474], [9.071, 0.334, 11.29], [2.317, 4.683, 5.058], [6.876, 3.154, 10.061], [2.201, 3.062, 13.091], [7.567, 8.204, 8.306], [1.594, 2.268, 5.832], [10.159, 4.002, 5.221], [4.715, 6.122, 5.329], [6.066, 3.047, 6.135], [8.636, 5.309, 14.685], [5.53, 0.71, 9.703], [0.318, 7.854, 7.74], [0.245, 6.421, 8.514], [1.344, 10.167, 10.649], [8.157, 9.908, 6.205], [1.958, 1.973, 11.895], [4.162, 3.597, 8.192], [9.78, 0.79, 9.892], [5.211, 5.937, 15.559], [7.372, 3.883, 5.61], [3.384, 2.216, 7.793], [7.768, 0.681, 8.347], [3.17, 9.232, 7.098], [5.41, 7.195, 6.339], [3.778, 3.966, 9.693], [7.056, 5.981, 9.891], [1.213, 0.573, 12.033], [5.585, 6.609, 7.854], [2.811, 0.039, 6.204], [3.898, 9.63, 11.196], [9.612, 7.793, 6.619], [8.996, 4.578, 7.495], [4.389, 8.449, 6.407], [5.712, 3.369, 7.707], [9.764, 8.733, 14.136], [4.244, 10.482, 23.513], [1.81, 5.217, 20.243], [5.716, 10.483, 22.128], [3.299, 10.436, 19.701], [2.951, 8.74, 23.885], [8.236, 6.981, 21.934], [1.89, 7.004, 18.24], [9.66, 8.78, 19.883], [0.634, 1.764, 18.399], [8.239, 3.482, 21.935], [0.674, 8.602, 16.366], [4.244, 3.482, 23.516], [6.828, 5.235, 22.42], [7.182, 8.735, 20.335], [0.532, 5.252, 18.424], [5.711, 6.984, 22.126], [0.145, 1.732, 23.936], [0.144, 8.734, 23.938], [5.859, 1.664, 18.548], [9.601, 5.248, 19.881], [8.572, 3.455, 19.841], [7.114, 1.694, 20.307], [9.732, 0.119, 17.875], [2.99, 10.483, 21.927], [5.392, 8.731, 23.941], [1.835, 8.714, 20.251], [9.496, 3.482, 23.516], [4.722, 7.376, 16.23], [1.577, 5.237, 22.414], [1.778, 10.462, 18.344], [9.905, 3.485, 17.973], [1.841, 1.832, 20.146], [1.581, 1.734, 22.413], [0.46, 6.986, 22.123], [4.3, 8.526, 19.487], [6.831, 1.732, 22.421], [4.361, 1.716, 20.068], [7.168, 10.48, 18.4], [8.017, 0.378, 16.51], [8.35, 7.049, 19.794], [5.716, 3.484, 22.129], [7.119, 5.193, 20.299], [1.58, 8.735, 22.411], [0.465, 10.484, 22.122], [0.142, 5.234, 23.938], [5.389, 5.234, 23.942], [7.197, 3.378, 18.415], [3.25, 3.456, 19.804], [9.494, 6.983, 23.516], [8.242, 10.476, 21.935], [4.329, 5.378, 19.592], [7.657, 8.938, 16.234], [6.203, 5.151, 16.537], [8.489, 10.461, 19.884], [2.988, 3.485, 21.932], [9.499, 10.48, 23.515], [8.202, 5.235, 23.889], [8.205, 1.735, 23.89], [0.595, 8.762, 18.456], [2.948, 5.239, 23.885], [1.979, 3.603, 18.214], [4.601, 3.318, 18.107], [6.829, 8.733, 22.419], [2.984, 6.992, 21.93], [0.463, 3.485, 22.123], [2.952, 1.736, 23.884], [4.241, 6.985, 23.514], [5.392, 1.732, 23.942], [3.102, 6.988, 19.881], [4.524, 0.148, 18.082], [8.202, 8.732, 23.892], [6.027, 5.009, 18.502], [2.364, 6.904, 15.821], [2.449, 8.259, 12.007], [0.759, 3.759, 13.506], [3.772, 5.116, 15.555], [0.717, 5.235, 11.607], [6.055, 5.992, 14.137], [0.531, 10.458, 15.099], [1.71, 10.144, 13.24], [10.05, 3.55, 15.467], [8.097, 7.166, 12.957], [9.719, 7.032, 18.07], [3.223, 3.106, 16.308], [5.792, 8.718, 17.788], [9.668, 1.72, 19.909], [3.073, 2.51, 14.274], [0.62, 5.395, 16.307], [6.426, 1.487, 16.539], [9.193, 7.364, 15.889], [9.279, 1.343, 15.292], [1.18, 1.948, 16.335]]}, "structure_after_r2SCAN": {"cell_angstrom": [10.5, 10.5, 29.0], "elements": "O Si Si Si O O O Si O O O Si Si O Si O Si Si Si O Si O O Si O O O Si Si O O O O O Si O O Si O O Si O O O O Si O O Si O O O O Si O Si O O O Si Si O O Si O O O O O O O O Hf O O Hf O O O O Hf O O Hf Hf O Hf O O O Hf O Hf O O O O O Hf O Hf O O O Hf O O Hf O O Hf Hf O O Hf O O O O Hf Hf O O O O Hf O Hf O O Hf O O O Hf O O O Hf O Hf O O Hf Y Y O O Dy O Dy O Y O O Dy Dy O O O O Y O O", "tags": "11100011111001000110111001011001110001011000001100101011000001110010000121212211121221122211111221212111221211112122221122111122221211222222112111111111111111111111", "positions_angstrom": [[2.568, 7.059, 13.594], [3.84, 4.923, 10.939], [6.481, 7.262, 9.03], [1.159, 3.825, 5.847], [6.919, 7.622, 5.863], [6.469, 1.469, 6.084], [10.425, 4.336, 9.872], [6.856, 4.596, 10.689], [10.263, 0.854, 12.339], [7.693, 0.978, 11.124], [0.251, 7.255, 11.843], [8.874, 3.632, 6.172], [10.361, 4.846, 8.348], [7.31, 6.478, 18.056], [3.841, 4.795, 5.651], [1.033, 4.197, 7.434], [7.846, 0.888, 6.761], [7.005, 1.431, 9.701], [4.711, 9.787, 9.81], [4.77, 3.497, 5.252], [7.798, 5.583, 13.336], [8.997, 9.243, 11.546], [2.866, 6.194, 10.734], [8.081, 8.376, 6.746], [1.217, 0.791, 8.084], [5.393, 4.988, 11.32], [1.856, 8.238, 7.264], [9.527, 8.071, 12.537], [0.504, 10.454, 9.223], [8.982, 2.022, 6.466], [10.392, 9.069, 8.716], [2.997, 4.212, 12.133], [5.583, 8.363, 9.799], [7.828, 4.612, 12.015], [2.26, 1.358, 6.981], [3.602, 4.779, 7.25], [3.718, 9.927, 8.474], [9.145, 0.331, 11.267], [2.317, 4.683, 5.058], [6.949, 3.109, 9.967], [2.404, 2.91, 12.901], [7.567, 8.204, 8.306], [1.594, 2.268, 5.832], [10.159, 4.002, 5.221], [4.715, 6.122, 5.329], [6.066, 3.047, 6.135], [8.916, 5.113, 14.444], [5.571, 0.69, 9.702], [0.318, 7.854, 7.74], [0.245, 6.421, 8.514], [1.381, 10.077, 10.571], [8.157, 9.908, 6.205], [2.103, 1.876, 11.68], [4.162, 3.597, 8.192], [9.82, 0.808, 9.864], [5.475, 5.607, 15.336], [7.372, 3.883, 5.61], [3.384, 2.216, 7.793], [7.768, 0.681, 8.347], [3.17, 9.232, 7.098], [5.41, 7.195, 6.339], [3.837, 3.896, 9.704], [7.141, 5.967, 9.807], [1.33, 0.503, 11.933], [5.585, 6.609, 7.854], [2.811, 0.039, 6.204], [3.942, 9.649, 11.181], [9.612, 7.793, 6.619], [8.996, 4.578, 7.495], [4.389, 8.449, 6.407], [5.712, 3.369, 7.707], [9.962, 8.629, 14.001], [4.652, 10.099, 23.194], [2.206, 4.841, 19.94], [6.124, 10.1, 21.809], [3.668, 10.063, 19.398], [3.359, 8.356, 23.566], [8.644, 6.598, 21.614], [2.258, 6.627, 17.953], [10.041, 8.426, 19.604], [1.009, 1.393, 18.108], [8.647, 3.099, 21.616], [1.023, 8.213, 16.109], [4.652, 3.099, 23.196], [7.236, 4.852, 22.1], [7.55, 8.357, 19.981], [0.909, 4.886, 18.153], [6.119, 6.6, 21.806], [0.553, 1.349, 23.617], [0.552, 8.35, 23.619], [6.215, 1.289, 18.248], [9.985, 4.872, 19.603], [8.949, 3.076, 19.52], [7.504, 1.32, 19.991], [10.111, -0.268, 17.52], [3.398, 10.1, 21.608], [5.8, 8.348, 23.622], [2.221, 8.341, 19.941], [9.904, 3.099, 23.197], [4.996, 7.016, 16.053], [1.985, 4.854, 22.095], [2.154, 10.091, 18.018], [10.268, 3.121, 17.716], [2.233, 1.444, 19.834], [1.989, 1.351, 22.093], [0.868, 6.602, 21.804], [4.684, 8.157, 19.236], [7.239, 1.349, 22.102], [4.745, 1.338, 19.775], [7.547, 10.14, 18.079], [8.289, 0.002, 16.168], [8.732, 6.667, 19.48], [6.124, 3.1, 21.81], [7.508, 4.803, 19.982], [1.988, 8.352, 22.092], [0.873, 10.101, 21.803], [0.55, 4.851, 23.619], [5.797, 4.851, 23.622], [7.574, 2.995, 18.088], [3.631, 3.085, 19.497], [9.902, 6.6, 23.196], [8.65, 10.093, 21.616], [4.714, 5.004, 19.293], [7.931, 8.543, 15.976], [6.468, 4.744, 16.238], [8.872, 10.092, 19.563], [3.396, 3.102, 21.612], [9.906, 10.097, 23.196], [8.61, 4.852, 23.57], [8.613, 1.352, 23.571], [0.969, 8.382, 18.18], [3.356, 4.856, 23.566], [2.346, 3.234, 17.926], [4.967, 2.942, 17.822], [7.237, 8.35, 22.1], [3.392, 6.609, 21.61], [0.871, 3.102, 21.804], [3.36, 1.352, 23.565], [4.649, 6.601, 23.195], [5.8, 1.349, 23.622], [3.496, 6.614, 19.57], [4.897, -0.245, 17.799], [8.61, 8.349, 23.572], [6.4, 4.622, 18.203], [2.63, 6.559, 15.552], [2.529, 8.187, 11.854], [0.961, 3.561, 13.366], [4.043, 4.788, 15.276], [0.869, 5.182, 11.562], [6.294, 5.784, 13.93], [0.844, 10.186, 15.031], [1.868, 10.065, 13.117], [10.299, 3.239, 15.255], [8.285, 7.061, 12.852], [10.088, 6.674, 17.813], [3.569, 2.767, 16.02], [6.176, 8.334, 17.551], [10.053, 1.329, 19.6], [3.32, 2.259, 13.992], [0.93, 5.05, 16.061], [6.705, 1.098, 16.218], [9.53, 7.057, 15.634], [9.581, 1.081, 15.115], [1.53, 1.63, 16.07]]}, "notes_on_the_results": {"known_limit": "Where our DFT code holds a lanthanide's 4f shell in the core, it uses pslibrary's PAW files with an added f projector. That projector was set by agreement with VASP, so a repeat in VASP isn't wholly independent. "}, "run_times": ["melt and quench of 2 cells with the learned potential PET-MAD, 64 runs (164 atoms): 2,441 to 5,552 s each on 4 vCPUs (AMD EPYC, Intel Xeon).", "r²SCAN relaxation in our DFT code, 128 runs (164 atoms): 108 to 2,228 s each on 16 vCPUs (AMD EPYC, Intel Xeon).", "HSE06 single point in our DFT code, 4 runs (164 atoms): 458 to 1,429 s each on 16 vCPUs (AMD EPYC, Intel Xeon)."]}